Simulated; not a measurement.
{"formula": "Fr2LiRh3F12", "space_group": "R-3m", "property": "electric field gradients and quadrupole couplings", "method": {"name": "r²SCAN", "program": "dft", "known_error": "In our tests on 74 crystals, 83 quadrupole couplings of various elements lay typically 10% from the measured ones, and within 25% four times in five, though small ones can be far off."}, "notes": ["The gradients are for atoms at rest. Vzz is the tensor's principal value of largest size. A coupling is the size of eQVzz/h, for the isotope's tabulated quadrupole moment Q (Stone, IAEA, INDC(NDS)-0833, 2021). A site's number counts its element's sites in the structure's order.", "We haven't compared a gradient at Fr with measurement, so the known error doesn't cover it.", "The values leave out spin–orbit coupling.", "The remaining notes are on the crystal's structure and ground state.", "Nearly all the compounds of Fr from which the hull is built are copies of like elements' compounds, so a missing competing phase is likelier than usual.", "In our tests on compounds of Rh, Ir, Pd, Pt or Au with oxygen or a halogen, the gap in r²SCAN was typically 30 to 50% narrower than HSE06's, which may itself be too wide."], "structure": {"cell": {"a": 7.295, "c": 18.404}, "sites": [["Fr", "6c", 0, 0, 0.3665], ["Li", "3a", 0, 0, 0], ["Rh", "9d", 0.5, 0, 0.5], ["F", "18h", 0.1323, 0.8677, 0.9373], ["F", "18h", 0.1348, 0.8652, 0.1913]], "relaxed_in": "r²SCAN", "starting_structure": "a guess, made by putting other elements into another crystal's structure, with its cell estimated from like compounds, by learned potentials and a fit to DFT's volumes"}, "values": {"sites": {"Fr": {"Vzz_1e21_V_per_m2": 3.35, "asymmetry": 0.0}, "Li": {"Vzz_1e21_V_per_m2": -0.036, "asymmetry": 0.0, "Vzz_axis": "along c", "isotope": "7Li", "quadrupole_coupling_size_MHz": 0.035, "highest_NQR_line_MHz": 0.018}, "Rh": {"Vzz_1e21_V_per_m2": -11.3, "asymmetry": 0.01}, "F1": {"Vzz_1e21_V_per_m2": 16.6, "asymmetry": 0.04}, "F2": {"Vzz_1e21_V_per_m2": 16.3, "asymmetry": 0.68}}}, "ground_state": {"method": "r²SCAN", "program": "dft", "energy_above_hull_meV_per_atom": 0, "magnetic_order": "none"}, "run_times": {"this_property": ["r²SCAN single point with electric field gradients (18 atoms, 5×5×5 k-mesh): 28 s on 4 vCPUs (Intel Xeon)."]}}